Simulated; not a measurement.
{"formula": "In2SnSiP4", "space_group": "Fmm2", "property": "band gap", "method": {"name": "HSE06, without phonons or spin–orbit coupling, but for the values that name the coupling", "program": "dft", "known_error": "In our tests HSE06 closed several narrow gaps, of up to 0.3 eV, and an optical one of 0.75 eV. A zero can also be false where the real crystal has a lower symmetry."}, "notes": ["The remaining notes are on the crystal's structure and ground state.", "r²SCAN puts grey tin, the reference for Sn, about 0.1 eV per atom too far below white tin, the metal (against the real difference in Mehl et al., arXiv:2010.07168). So a metal's formation energy can be about 0.1 eV too high for each Sn atom, as our fit to measured intermetallics also finds, with a wide scatter. That changes its energy above the hull only where elemental Sn is a competing phase."], "structure": {"cell": {"a": 7.912, "b": 9.276, "c": 10.29}, "sites": [["In", "8b", 0.25, 0.25, 0], ["Sn", "4a", 0, 0, 0.2132], ["Si", "4a", 0, 0, 0.7509], ["P", "8c", 0, 0.2145, 0.6532], ["P", "8d", 0.235, 0, 0.8783]], "relaxed_in": "r²SCAN", "starting_structure": "a calculated one from the Alexandria database"}, "values": {"band_gap_eV": 0.0, "band_gap_with_spin_orbit_eV": 0.0}, "ground_state": {"method": "r²SCAN", "program": "dft", "energy_above_hull_meV_per_atom": 93, "band_gap_eV": 0.0, "band_gap_with_spin_orbit_eV": 0.0, "magnetic_order": "none"}, "notes_on_the_results": {"notes": ["The valence and conduction bands overlap, by at least 0.47 eV.", "When HSE06 is made self-consistent with spin–orbit coupling, any gap is still under 0.05 eV."]}, "run_times": {"this_property": ["HSE06 single point with band energies (8 atoms, 105 k-points, bands at 5 k-points): 23 s on 16 vCPUs (AMD EPYC).", "HSE06+SOC single point with band energies (8 atoms, 105 k-points, bands at 2 k-points): 3.1 min on 16 vCPUs (AMD EPYC).", "Together these used 55 vCPU-minutes."]}}